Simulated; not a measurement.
{"formula": "NdCrAsO", "space_group": "P4/nmm", "property": "Bader charges", "method": {"name": "r²SCAN, with Bader's analysis of the density", "program": "our DFT code", "known_error": "In our tests on ten compounds of lanthanides with 4f in the core, our DFT code's charge on the lanthanide was 0.03 to 0.08 e higher than VASP's, and no other element's differed by more."}, "notes": ["A Bader charge is not an oxidation state: in a salt it's usually smaller, and in an alloy it also counts how the atoms share the space.", "Our own script averages the atoms' charges, and gives any maximum of the density on a bond between two like atoms of a non-metal or metalloid to those atoms.", "Electrons between the atoms, as in an electride, count as an atom's unless the density has a maximum there.", "The remaining notes are on the crystal's structure and ground state.", "Nd is calculated as trivalent, with its 4f electrons held in the core, so their moment and levels are left out. Its PAW file is pslibrary's, regenerated with an added f projector that was set by agreement with VASP.", "r²SCAN can give a metal moments that are too large, or that the real one lacks, and can choose the wrong order.", "r²SCAN puts the magnetic metals Cr, Fe and Co too low in energy beside many of their compounds, so this crystal's energy above the hull may be too high."], "values": {"mean_charges_e": {"Nd": 2.06, "Cr": 0.73, "As": -1.41, "O": -1.38}, "mean_basin_volumes_Å3": {"Nd": 17.7, "Cr": 13.6, "As": 28.1, "O": 13.1}}, "structure": {"origin_choice": 2, "cell": {"a": 4.017, "c": 8.993}, "sites": [["Nd", "2c", 0.25, 0.25, 0.3676], ["Cr", "2a", 0.75, 0.25, 0], ["As", "2c", 0.25, 0.25, 0.8296], ["O", "2b", 0.75, 0.25, 0.5]], "relaxed_in": "r²SCAN", "starting_structure": "a measured one from the Crystallography Open Database"}, "ground_state": {"method": "r²SCAN", "program": "our DFT code", "energy_above_hull_meV_per_atom": 16, "magnetic_order_without_4f_moments": "antiferromagnetic"}, "run_times": {"this_property": ["Our DFT code, r²SCAN single point with Bader charges (16 atoms, 288 k-points, spin-polarised): 36 s on 16 vCPUs (AMD EPYC)."]}}